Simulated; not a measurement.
{"formula": "MgNb2Co3Sb3", "space_group": "Cc", "property": "relaxed structure and formation energy", "method": {"name": "r²SCAN", "program": "dft", "known_error": "On compounds other than oxides and halides in our tests, it missed measured formation enthalpies by 0.06 eV per atom and volumes by 1.6% on average. Its competing phases and elements may have used one too. Put on one zero, their energies agreed within 0.13 meV per atom in nine of ten, but about one magnetic run in fifty ended in another state."}, "notes": ["A learned potential took the relaxation's first steps, and DFT finished it. No distortion of lower symmetry was looked for, except any that an order of spins or orbitals brings, so the crystal may be unstable against one.", "The values with spin–orbit coupling rest on a further run, with no atom moved. All the others leave it out.", "The hull is built from a list of measured and predicted phases of these elements, in the same method. Most of those were relaxed by a learned potential and then loosely by DFT, which in a few left the potential's cell as it was.", "In our tests the cohesive energies of 22 transition metals missed by 0.4 eV per atom on average, and a compound carries its elements' errors in proportion.", "A label such as Nb1 counts that element's sites, in the structure's order.", "Our list of phases has no other structure of this formula, so none was compared.", "r²SCAN puts the magnetic metals Cr, Fe and Co too low in energy beside many of their compounds, so one that has been made can seem unstable, most of all where that element is among its competing phases. In our tests, the formation energies of CoSb, Co₂P, Zr₂Co, HfCo₂, FeGe, FeSi and Cr₃Si lay about 0.1 to 0.2 eV per atom above measured ones, but those of Pt's alloys with Cr or Fe (CrPt₃, FePt, FePt₃ and Fe₃Pt) lay about as far below."], "caution": "Some of these results are doubtful; see the notes after them.", "values": {"formation_energy_eV_per_atom": -0.406, "energy_above_hull_meV_per_atom": 0, "cohesive_energy_eV_per_atom": 4.45, "band_gap_eV": 1.1, "gap_is_direct": false, "least_direct_gap_eV": 1.13, "density_g_per_cm3": 7.95, "volume_Å3_per_atom": 17.46, "magnetic_order": "none", "formation_energy_with_spin_orbit_eV_per_atom": -0.404, "band_gap_with_spin_orbit_eV": 1.1, "least_direct_gap_with_spin_orbit_eV": 1.13, "dimensions_of_bonding": 3, "is_polar": true, "nearest_neighbours_Å": {"Nb–Co": 2.46, "Co–Sb": 2.51, "Mg–Co": 2.65}, "neighbours": {"Mg": "4 Co (1 at 2.65, 2 at 2.70 and 1 at 2.71 Å) and 6 Sb at 2.90 to 2.96 Å", "Nb1 and Nb2": "4 Co at 2.46 to 2.55 Å and 6 Sb at 2.95 to 3.04 Å", "Co1": "2 Nb at 2.46 and 2.47 Å, 4 Sb at 2.51 to 2.62 Å and 2 Mg at 2.65 and 2.70 Å", "Co2 and Co3": "4 Sb at 2.51 to 2.62 Å, 3 Nb at 2.52 to 2.55 Å and 1 Mg at 2.70 to 2.71 Å", "Sb1 and Sb2": "4 Co at 2.51 to 2.62 Å, 2 Mg at 2.91 to 2.96 Å and 4 Nb at 2.96 to 3.04 Å", "Sb3": "4 Co at 2.51 to 2.61 Å, 2 Mg at 2.90 and 2.93 Å and 4 Nb at 2.95 to 3.04 Å"}, "shortest_distances_of_other_pairs_Å": {"Co–Co": 3.98}, "lowest_mixture_of_other_formulas": [{"formula": "Nb4Co5Sb5", "space_group": "I-4", "share_of_atoms": 0.726, "formation_energy_eV_per_atom": -0.366, "structure_is_from": "OQMD"}, {"formula": "Mg3Sb2", "space_group": "Ia-3", "share_of_atoms": 0.185, "formation_energy_eV_per_atom": -0.517, "structure_is_from": "the Materials Project"}, {"formula": "Co", "share_of_atoms": 0.059}, {"formula": "NbCo", "space_group": "Pm-3m", "share_of_atoms": 0.03, "formation_energy_eV_per_atom": -0.127, "structure_is_from": "the Materials Project"}], "energy_above_that_mixture_meV_per_atom": -41}, "structure": {"cell": {"a": 7.275, "b": 12.602, "c": 7.273, "beta": 109.48}, "sites": [["Mg", "4a", 0, 0.0851, 0], ["Nb", "4a", 0.0005, 0.251, 0.5056], ["Nb", "4a", 0.0061, 0.4167, 0.0054], ["Co", "4a", 0.364, 0.4067, 0.1144], ["Co", "4a", 0.3718, 0.2411, 0.6361], ["Co", "4a", 0.3947, 0.0834, 0.1361], ["Sb", "4a", 0.2441, 0.0792, 0.755], ["Sb", "4a", 0.2502, 0.2475, 0.2569], ["Sb", "4a", 0.2619, 0.4189, 0.7494]], "relaxed_in": "r²SCAN", "before_relaxation": {"source": "a calculated one from the Open Quantum Materials Database", "space_group": "Cc", "cell": {"a": 7.319, "b": 12.669, "c": 7.309, "beta": 109.47}, "sites": [["Mg", "4a", 0, 0.0847, 0], ["Nb", "4a", 0.0008, 0.2509, 0.506], ["Nb", "4a", 0.0056, 0.4166, 0.0059], ["Co", "4a", 0.3649, 0.4073, 0.1156], ["Co", "4a", 0.3721, 0.2416, 0.6363], ["Co", "4a", 0.394, 0.0834, 0.1366], ["Sb", "4a", 0.2447, 0.0793, 0.7556], ["Sb", "4a", 0.25, 0.2475, 0.2572], ["Sb", "4a", 0.2613, 0.4187, 0.7494]]}}, "notes_on_the_results": {"notes": ["The formation energy is relative to hcp Mg, bcc Nb, ferromagnetic fcc Co (lower in r²SCAN than its usual form) and rhombohedral Sb.", "The Mg₃Sb₂ in the mixture lies 21 meV per atom below its usual form, which is in space group P-3m1 (COD 1539534).", "The relaxed crystal is itself among the listed phases, one from our own calculations.", "No moments survive from a start with parallel spins.", "The band gap is indirect, from a point near k = (0.61, 0.08, −0.06) to the zone-boundary point k = (0, 1, 0). The least direct gap lies at the zone-boundary point k = (0, 1, 0). Here k is in the reciprocal axes of the conventional cell.", "Without spin–orbit coupling, a narrow gap in r²SCAN of a compound of Sb, Te, Hg or Tl can be too wide as well as too narrow."]}, "run_times": {"relaxation_and_ground_state": ["The learned potential PET-OMat, first guess at the structure, which DFT may not use (18 atoms): 11 s on 4 vCPUs (Intel Xeon).", "r²SCAN single point, 2 runs (18 atoms): 23 s (3×3×3 k-mesh) and 58 s (32 k-points, spin-polarised) on 4 vCPUs (AMD EPYC).", "r²SCAN single point (18 atoms, 5×5×5 k-mesh): 20 s on 16 vCPUs (AMD EPYC).", "r²SCAN relaxation (18 atoms, 32 k-points, 4 steps): 18 s on 16 vCPUs (AMD EPYC).", "r²SCAN single point with band energies (18 atoms, 36 k-points, bands at 80 k-points): 33 s on 16 vCPUs (AMD EPYC).", "r²SCAN single point with band energies (18 atoms, 36 k-points, bands at 16 k-points): 46 s on 4 vCPUs (AMD EPYC).", "r²SCAN+SOC single point with band energies (18 atoms, 3×3×3 k-mesh, bands at 11 k-points): 31 s on 16 vCPUs (AMD EPYC).", "Together these used 36 vCPU-minutes."]}}